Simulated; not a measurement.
{"formula": "NaSr2AcS4", "space_group": "P2/m", "property": "Bader charges", "method": {"name": "r²SCAN+rVV10, with Bader's analysis of the density", "program": "our DFT code", "known_error": "In our tests on over 100 crystals, our DFT code's and VASP's mean charges of an element differed by 0.01 e in the median, and by about 0.3 e at most, in perchlorates, where our DFT code's match a calculation with all the electrons."}, "notes": ["A Bader charge is not an oxidation state: in a salt it's usually smaller, and in an alloy it also counts how the atoms share the space.", "Our own script averages the atoms' charges, and gives any maximum of the density on a bond between two like atoms of a non-metal or metalloid to those atoms.", "The values leave out spin–orbit coupling.", "The remaining notes are on the crystal's structure and ground state.", "The gap in r²SCAN+rVV10 is typically 20 to 30% too narrow, by our tests."], "values": {"mean_charges_e": {"Na": 0.87, "Sr": 1.52, "Ac": 2.05, "S": -1.49}, "mean_basin_volumes_Å3": {"Na": 9.9, "Sr": 18.8, "Ac": 24.7, "S": 36.2}}, "structure": {"cell": {"a": 7.257, "b": 4.291, "c": 7.363, "beta": 108.87}, "sites": [["Na", "1a", 0, 0, 0], ["Sr", "1f", 0, 0.5, 0.5], ["Sr", "1g", 0.5, 0, 0.5], ["Ac", "1e", 0.5, 0.5, 0], ["S", "2m", 0.2508, 0, 0.7528], ["S", "2n", 0.256, 0.5, 0.2528]], "relaxed_in": "r²SCAN+rVV10", "starting_structure": "a calculated one from the Alexandria database"}, "ground_state": {"method": "r²SCAN+rVV10", "program": "our DFT code", "energy_above_hull_meV_per_atom": 21, "magnetic_order": "none"}, "run_times": {"this_property": ["Our DFT code, r²SCAN+rVV10 single point with Bader charges (8 atoms, 180 k-points): 35 s on 4 vCPUs (Intel Xeon)."]}}